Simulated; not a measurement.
{"formula": "La6CO2N2", "space_group": "C2/m", "property": "band gap", "method": {"name": "HSE06, without phonons or spin–orbit coupling", "program": "dft", "known_error": "In our tests HSE06 left no gap in two magnets that are measured to have one of about 1 eV or more."}, "notes": ["The calculation keeps the crystal's symmetry, so it could miss a gap that needs orbitals or charges to order, or atoms to pair.", "The remaining notes are on the crystal's structure and ground state.", "r²SCAN can give a metal moments that are too large, or that the real one lacks, and can choose the wrong order."], "caution": "The crystal's structure or ground state is in some doubt; see the notes after the results.", "structure": {"cell": {"a": 6.464, "b": 11.246, "c": 6.468, "beta": 109.4}, "sites": [["La", "4i", 0.2432, 0, 0.7636], ["La", "8j", 0.2403, 0.1755, 0.2419], ["C", "2a", 0, 0, 0], ["O", "4h", 0, 0.1619, 0.5], ["N", "4g", 0, 0.3284, 0]], "relaxed_in": "r²SCAN", "starting_structure": "a calculated one from the Alexandria database"}, "values": {"band_gap_eV": 0.0}, "ground_state": {"method": "r²SCAN", "program": "dft", "energy_above_hull_meV_per_atom": 39, "band_gap_eV": 0.0, "magnetic_order": "ferromagnetic", "kind_of_order_is_decided_in_this_method": false}, "notes_on_the_results": {"notes": ["Neither spin has a gap at the Fermi level in HSE06.", "The remaining notes are on the crystal's structure and ground state.", "The magnetic order is undecided, since a rougher run with opposed spins, which are slight within the atomic spheres, ended near or below parallel spins and wasn't followed up."]}, "run_times": {"this_property": ["HSE06 single point with band energies (11 atoms, 80 k-points, bands at 10 k-points, spin-polarised): 71 s on 16 vCPUs (AMD EPYC)."]}}